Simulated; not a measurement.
{"title": "Al(CH₃)₃(g) → Al(CH₃)₂* + CH₃*, at two bonded surface atoms (bare Ga and bare As) on GaAs(110)", "sort": "dissociative adsorption", "process": "epitaxy on GaAs from the vapour, or its doping, pretreatment or contamination", "equation": "Al(CH₃)₃(g) → Al(CH₃)₂* + CH₃*", "surface": "GaAs(110): unreconstructed, and the face of cleavage rather than the usual one of growth. It is clean. The site is two bonded surface atoms (Ga and As), which are bare. In the equation, * marks a group on the surface.", "molecules": ["trimethylaluminium"], "series": [{"series": "dissociative adsorption, as the face changes (reaction: Al(CH₃)₃(g) → Al(CH₃)₂* + CH₃*; crystal: GaAs; cover of the other sites: none)", "what_changes": "the face", "here": "(110), at two bonded surface atoms (bare Ga and bare As)"}, {"series": "dissociative adsorption, as the reaction changes (crystal: GaAs; face: (110); cover of the other sites: none; at two bonded surface atoms (bare Ga and bare As))", "what_changes": "the reaction", "here": "Al(CH₃)₃(g) → Al(CH₃)₂* + CH₃*"}, {"series": "dissociative adsorption, as the crystal changes (reaction: Al(CH₃)₃(g) → Al(CH₃)₂* + CH₃*; face: (110); cover of the other sites: none; site: two bonded surface atoms)", "what_changes": "the crystal", "here": "GaAs, at two bonded surface atoms (bare Ga and bare As)"}, {"series": "dissociative adsorption, as the site changes (reaction: Al(CH₃)₃(g) → Al(CH₃)₂* + CH₃*; crystal: GaAs; face: (110); cover of the other sites: none)", "what_changes": "the site", "here": "at two bonded surface atoms (bare Ga and bare As)"}], "method": {"slab": "The slab has 5 atomic layers, and was built at the bulk's r²SCAN+rVV10 lattice constants. Its lowest layer is held, as is the underside's ending of H. The top's reconstruction and cover were chosen, and weren't tested against others. For this record DFT relaxed all but the 24 held atoms of the slab's 72 (Ga₃₀As₃₀H₁₂), in a periodic cell of 11.98 by 11.30 Å at 90° (1.35 nm²) that is 27.5 Å high.", "dft": "Plane-wave PAW DFT in our DFT code, with a cutoff of 510 eV (around which the plane waves fade out), a 2×2 mesh of k-points shifted from Γ by 0.5 and 0.5 of a step, Gaussian smearing of 0.02 eV and a dipole correction. Each gas is one molecule in a box, at the same cutoff. Structures were converged on r²SCAN+rVV10's own forces, to 0.03 eV/Å unless a doubt says otherwise, by our optimiser, in which a learned potential only chooses the next point. Each energy is then a single point with a search for lower electronic states, magnetic ones included. The values in HSE06-D3(BJ), rev-vdW-DF2, RPBE and ωB97M-V are such single points on r²SCAN+rVV10's structures, and not those methods' own minima or saddles. RPBE has no dispersion term, so can put a state that dispersion binds, as it does a large adsorbed molecule, far too high.", "search": "Paths were searched with the potential PET-MAD (PET-MAD-S 1.6, learned from r²SCAN without spin), with D3(BJ) added. From 2 choices of reacting atoms it relaxed 102 poses with the bonds half made, tried to climb from 16 of them to saddles, and drove the bonds from 10 other starts, and found 12 paths, repeats included. The choices were of these sorts: Al(CH₃)₂ goes to the Ga atom and CH₃ to the As atom; Al(CH₃)₂ goes to the As atom and CH₃ to the Ga atom. One of the lowest paths was then tried in DFT. Each saddle has a negative curvature in DFT, and was followed down on both sides. A lower path, or another reaction altogether, may exist. Any barrier between the gas and the path's start wasn't searched for in DFT.", "zero_point_terms": "They are harmonic, from the vibrations of 19 atoms at and around the reacting bonds, with all the others held. Each is for r²SCAN+rVV10's own states, and needn't suit a method whose value is between others."}, "known_errors": ["This sort of step missed our check against measurements. Against 3 measured activation energies of hydrides' and HCl's sticking on Si(001) and Ge(001), with zero-point terms added and the lowest of our mechanisms for each, r²SCAN+rVV10 was off by 0.33 eV on average (98% of their mean size), and too low in each. On the same structures the error was 0.26 eV (77%) in HSE06-D3(BJ), 0.21 eV (62%) in rev-vdW-DF2, 0.19 eV (57%) in RPBE. An apparent activation energy of sticking is only a rough measure of the saddle's energy from the gas.", "In 94 random steps of this kind, a second search with two to four times the tries found a path more than 0.1 eV lower, or one with no barrier, in 6, where barriers averaged 1.0 eV. Six slower ones hadn't ended, and neither search can find a mechanism that wasn't among its routes.", "On our structures, mostly of non-metals, VASP's single points repeated 133 of r²SCAN+rVV10's barriers to 0.008 eV on average (1% of their mean size), and 159 reaction energies to 0.012 eV (1%). A finer k-mesh moved such values by under 0.01 eV on average (under 1%), and by 0.17 eV at most.", "Energies are electronic ones, extrapolated to no smearing, with no zero-point, thermal or entropy terms and no spin–orbit coupling. They hold for this slab and coverage, and the slab's size wasn't varied for this case."], "reacting_bonds": {"site_and_mechanism": "Al(CH₃)₂ goes to the As atom and CH₃ to the Ga atom", "bonds_to_form": ["Al73–As2", "C74–Ga5"], "bonds_to_break": ["Al73–C74"]}, "outcome": "One saddle was found on the path.", "values": [{"quantity": "barrier", "definition": "The energy of the saddle less that of the adsorbed complex. The path itself starts 0.19 eV above the latter, and no barrier between those two was calculated.", "eV": {"r²SCAN+rVV10": 0.25, "HSE06-D3(BJ)": 0.25, "rev-vdW-DF2": 0.24, "RPBE": 0.11, "ωB97M-V": 0.19}, "agreement": "The slab's 4 methods with dispersion span 0.06 eV, or 24% of r²SCAN+rVV10's value.", "zero_point_term_to_add_eV": {"r²SCAN+rVV10": -0.01}}, {"quantity": "saddle's energy from the gas", "definition": "The energy of the saddle less that of the reactants apart. It's negative where the saddle lies below the gas's level.", "eV": {"r²SCAN+rVV10": -0.98, "HSE06-D3(BJ)": -1.17, "rev-vdW-DF2": -0.69, "RPBE": 0.11, "ωB97M-V": -1.03}, "agreement": "The slab's 4 methods with dispersion agree on the sign, and span 0.48 eV, or 49% of r²SCAN+rVV10's value. RPBE, without dispersion, has the opposite sign to r²SCAN+rVV10.", "zero_point_term_to_add_eV": {"r²SCAN+rVV10": 0.06}}, {"quantity": "reverse barrier", "definition": "The energy of the saddle less that of the path's end.", "eV": {"r²SCAN+rVV10": 0.33, "HSE06-D3(BJ)": 0.38, "rev-vdW-DF2": 0.35, "RPBE": 0.13, "ωB97M-V": 0.37}, "agreement": "The slab's 4 methods with dispersion span 0.05 eV, or 15% of r²SCAN+rVV10's value.", "zero_point_term_to_add_eV": {"r²SCAN+rVV10": 0.0}}, {"quantity": "adsorption energy", "definition": "The energy of the adsorbed complex less that of the reactants apart. It's negative where the gas binds, before it reacts. Only places near the reacting sites were searched.", "eV": {"r²SCAN+rVV10": -1.23, "HSE06-D3(BJ)": -1.42, "rev-vdW-DF2": -0.94, "RPBE": 0.0, "ωB97M-V": -1.22}, "agreement": "The slab's 4 methods with dispersion agree on the sign, and span 0.48 eV, or 39% of r²SCAN+rVV10's value.", "zero_point_term_to_add_eV": {"r²SCAN+rVV10": 0.08}}, {"quantity": "reaction energy", "definition": "The energy of the path's end less that of the reactants apart. It's negative where the step releases energy. The product is the minimum in which this path ends, and may not be the lowest.", "eV": {"r²SCAN+rVV10": -1.31, "HSE06-D3(BJ)": -1.55, "rev-vdW-DF2": -1.04, "RPBE": -0.01, "ωB97M-V": -1.4}, "agreement": "The slab's 4 methods with dispersion agree on the sign, and span 0.51 eV, or 39% of r²SCAN+rVV10's value.", "zero_point_term_to_add_eV": {"r²SCAN+rVV10": 0.07}}, {"quantity": "reaction energy to the lowest product found", "definition": "The same equation's energy, to the lowest product of a separate search over sites and conformers, which a learned potential proposed and DFT relaxed. No path to that product was calculated. This case's series take this value. Its route or site, before it relaxed: Al(CH₃)₂ goes to the As atom and CH₃ to the Ga atom. In it As2 is bonded to Ga4, Ga14, Al73 and Ga5; Ga5 is bonded to C74, As3, As17 and As2; Al73 is bonded to C78, C82, As2 and As1; C74 is bonded to H76, H75, H77 and Ga5.", "eV": {"r²SCAN+rVV10": -1.42, "HSE06-D3(BJ)": -1.66, "rev-vdW-DF2": -1.13, "RPBE": -0.27, "ωB97M-V": -1.41}, "agreement": "The slab's 4 methods with dispersion agree on the sign, and span 0.53 eV, or 37% of r²SCAN+rVV10's value. RPBE, without dispersion, has the same sign as r²SCAN+rVV10."}], "rate_constants": {"about": "log₁₀ of rates in s⁻¹ over one saddle at one site, by harmonic transition-state theory. Each takes its method's energies, and r²SCAN+rVV10's quantum vibrations of the atoms that the zero-point terms cover, with those under 50 cm⁻¹ raised to that. The spread is that of the methods with dispersion. It isn't the whole error, since tunnelling, other paths, anharmonic motion and the other atoms' entropy are left out. None is given where a barrier is too low for the theory, or from a molecule that the method binds by under 3kT. They haven't been checked against measurements, and aren't rates of growth or etching.", "tables": [{"of": "From the gas over the saddle. It's for a free site and an ideal gas at 1 Torr, and holds while adsorbed molecules mostly desorb again. None is given where they would mostly fill the site.", "rates": [{"celsius": 400, "log10_per_second": {"r²SCAN+rVV10": null, "HSE06-D3(BJ)": null, "rev-vdW-DF2": 4.1, "RPBE": -2.0, "ωB97M-V": null}}, {"celsius": 550, "log10_per_second": {"r²SCAN+rVV10": null, "HSE06-D3(BJ)": null, "rev-vdW-DF2": 3.3, "RPBE": -1.7, "ωB97M-V": null}}, {"celsius": 700, "log10_per_second": {"r²SCAN+rVV10": 4.3, "HSE06-D3(BJ)": null, "rev-vdW-DF2": 2.8, "RPBE": -1.4, "ωB97M-V": 4.5}}]}, {"of": "From the adsorbed complex over the saddle. The molecule can desorb instead, so this doesn't rank gases by how readily they react.", "rates": [{"celsius": 400, "log10_per_second": {"r²SCAN+rVV10": 10.8, "HSE06-D3(BJ)": 10.8, "rev-vdW-DF2": 10.9, "RPBE": null, "ωB97M-V": 11.3}, "spread_in_decades": 0.5}, {"celsius": 550, "log10_per_second": {"r²SCAN+rVV10": 11.2, "HSE06-D3(BJ)": 11.2, "rev-vdW-DF2": 11.2, "RPBE": null, "ωB97M-V": 11.5}, "spread_in_decades": 0.3}, {"celsius": 700, "log10_per_second": {"r²SCAN+rVV10": 11.4, "HSE06-D3(BJ)": 11.4, "rev-vdW-DF2": 11.4, "RPBE": null, "ωB97M-V": 11.7}, "spread_in_decades": 0.3}]}, {"of": "Backwards from the path's end over the saddle.", "rates": [{"celsius": 400, "log10_per_second": {"r²SCAN+rVV10": 9.8, "HSE06-D3(BJ)": 9.4, "rev-vdW-DF2": 9.6, "RPBE": 11.3, "ωB97M-V": 9.5}, "spread_in_decades": 0.4}, {"celsius": 550, "log10_per_second": {"r²SCAN+rVV10": 10.3, "HSE06-D3(BJ)": 9.9, "rev-vdW-DF2": 10.1, "RPBE": 11.5, "ωB97M-V": 10.0}, "spread_in_decades": 0.4}, {"celsius": 700, "log10_per_second": {"r²SCAN+rVV10": 10.6, "HSE06-D3(BJ)": 10.3, "rev-vdW-DF2": 10.4, "RPBE": 11.6, "ωB97M-V": 10.4}, "spread_in_decades": 0.3}]}]}, "states": {"about": "All of these are r²SCAN+rVV10's, unless a key names another method. An atom's number is its place in the cell, and a bonded neighbour is any atom within about 1.3 times the sum of the covalent radii, which at a saddle can be a mere contact. Energies count from the surface before the step, with any arriving gas far away. An imaginary wavenumber is from DFT's curvature along a direction that the optimiser's model gave, so its size is a lower limit. A slab's gap and edges are those of the whole thin slab at its k-points, surface states and underside included, so they aren't the material's own. Those points omit Γ, so they can overstate even the slab's gap, and serve only to compare states. Where a molecule has no bound empty level, its LUMO is a state of its box. The dipole is the whole cell's, and is positive where its positive end is on top.", "in_order": [{"state": "the surface before the step", "is": "a minimum", "bonded_neighbours_Å": {"As2": "Ga5 2.42, Ga4 2.42, Ga14 2.47", "Ga5": "As17 2.41, As2 2.42, As3 2.42"}, "bader_charges_e": {"As2": -0.63, "Ga5": 0.68}, "gap_eV": {"r²SCAN+rVV10": 1.73, "HSE06-D3(BJ)": 2.11}, "band_edges_from_the_vacuum_eV": {"r²SCAN+rVV10": {"highest_filled": -5.48, "lowest_empty": -3.75}, "HSE06-D3(BJ)": {"highest_filled": -5.66, "lowest_empty": -3.54}}, "dipole_e_Å": -0.12}, {"state": "the arriving gas", "is": "a molecule of AlC₃H₉", "lengths_Å": {"Al73–C74": 1.95}, "bonded_neighbours_Å": {"Al73": "C82 1.95, C78 1.95, C74 1.95", "C74": "H76 1.09, H77 1.09, H75 1.10, Al73 1.95"}, "bader_charges_e": {"Al73": 2.35, "C74": -0.75}, "homo_lumo_gap_eV": {"r²SCAN+rVV10": 5.76, "HSE06-D3(BJ)": 6.41}}, {"state": "the adsorbed complex", "is": "a minimum off the path, the lowest that was found with the gas whole, which may lie at another site", "energy_eV": -1.23, "lengths_Å": {"Al73–C74": 1.96, "Al73–As2": 2.53, "C82–Ga11": 2.07}, "bonded_neighbours_Å": {"As2": "Ga5 2.43, Ga4 2.44, Ga14 2.51, Al73 2.53", "Ga11": "C82 2.07, As9 2.46, As8 2.48, As23 2.48", "Al73": "C78 1.95, C74 1.96, C82 2.29, H85 2.01, As2 2.53", "C74": "H75 1.09, H77 1.09, H76 1.10, Al73 1.96", "C82": "H84 1.09, H83 1.09, H85 1.10, Ga11 2.07, Al73 2.29"}, "bader_charges_e": {"As2": -1.05, "Ga11": 0.88, "Al73": 2.32, "C74": -0.74, "C82": -0.6, "sum over the atoms from the gas": 0.22}, "gap_eV": {"r²SCAN+rVV10": 1.74, "HSE06-D3(BJ)": 2.14}, "dipole_e_Å": 0.08, "other_bonds_since_the_reactants": "Ga11–C82 and Al73–H85 formed"}, {"state": "the path's start", "is": "a minimum", "energy_eV": -1.04, "lengths_Å": {"Al73–As2": 2.53, "C74–Ga5": 2.14, "Al73–C74": 2.19}, "other_bonds_since_the_reactants": "Ga5–Al73 formed"}, {"state": "the saddle", "is": "a saddle", "energy_eV": -0.98, "lengths_Å": {"Al73–As2": 2.43, "C74–Ga5": 2.02, "Al73–C74": 2.65}, "angles_deg": {"C74–Al73–As2": 90, "Al73–C74–Ga5": 81}, "imaginary_wavenumber_per_cm": 50, "bonded_neighbours_Å": {"As2": "Ga4 2.41, Ga14 2.44, Ga5 2.51, Al73 2.43", "Ga5": "C74 2.02, As17 2.44, As3 2.46, As2 2.51", "Al73": "C78 1.94, C82 1.95, As2 2.43", "C74": "H77 1.09, H76 1.10, H75 1.10, Ga5 2.02"}, "bader_charges_e": {"As2": -1.18, "Ga5": 0.89, "Al73": 2.3, "C74": -0.5, "sum over the atoms from the gas": 0.3}, "gap_eV": {"r²SCAN+rVV10": 1.77, "HSE06-D3(BJ)": 2.16}, "dipole_e_Å": 0.13}, {"state": "the path's end", "is": "a minimum", "energy_eV": -1.31, "lengths_Å": {"Al73–As2": 2.44, "C74–Ga5": 1.97, "Al73–C74": 4.82}, "bonded_neighbours_Å": {"As2": "Ga4 2.42, Ga14 2.47, Ga5 2.56, Al73 2.44", "Ga5": "C74 1.97, As3 2.45, As17 2.47, As2 2.56", "Al73": "C82 1.95, C78 1.95, As2 2.44", "C74": "H77 1.09, H76 1.09, H75 1.09, Ga5 1.97"}, "bader_charges_e": {"As2": -1.18, "Ga5": 0.94, "Al73": 2.25, "C74": -0.39, "sum over the atoms from the gas": 0.32}, "gap_eV": {"r²SCAN+rVV10": 1.79, "HSE06-D3(BJ)": 2.19}, "dipole_e_Å": 0.16}]}, "structures": {"about": "Positions in Å of the reacting groups and the atoms that hold them, with the vacuum along +z. The slab is periodic in its plane, so two bonded atoms may be printed a cell apart. The minima and saddles are r²SCAN+rVV10's.", "the path's start": "As2 3.95 1.16 15.30; As3 7.97 1.12 15.48; Ga4 1.92 2.38 14.82; Ga5 6.02 2.57 15.14; Ga14 4.03 -0.14 13.24; As17 5.99 4.15 13.29; Al73 4.57 2.24 17.50; C74 6.01 3.79 16.91; H75 6.26 3.55 17.95; H76 6.98 4.17 16.55; H77 5.32 4.64 16.88; C78 5.45 0.98 18.69; H79 5.75 1.45 19.63; H80 4.78 0.15 18.94; H81 6.35 0.54 18.24; C82 3.00 3.33 17.92; H83 2.12 2.70 18.09; H84 3.15 3.92 18.83; H85 2.75 4.04 17.12", "the saddle": "As2 3.98 1.30 15.17; As3 7.97 1.14 15.48; Ga4 1.88 2.42 14.78; Ga5 6.07 2.69 15.26; Ga14 4.02 -0.18 13.23; As17 6.00 4.15 13.30; Al73 4.33 1.63 17.55; C74 5.95 3.65 17.03; H75 6.04 3.07 17.96; H76 6.88 4.23 17.02; H77 5.13 4.36 17.11; C78 5.44 0.37 18.53; H79 5.76 0.76 19.50; H80 4.88 -0.55 18.72; H81 6.34 0.09 17.97; C82 2.95 2.81 18.27; H83 2.02 2.26 18.43; H84 3.25 3.25 19.22; H85 2.73 3.64 17.59", "the path's end": "As2 4.02 1.33 15.24; As3 7.99 1.13 15.50; Ga4 1.87 2.35 14.81; Ga5 6.15 2.74 15.38; Ga14 4.00 -0.09 13.22; As17 6.00 4.11 13.33; Al73 3.87 -0.60 16.73; C74 5.93 3.75 17.06; H75 5.93 3.05 17.90; H76 6.77 4.44 17.19; H77 5.00 4.32 17.06; C78 5.58 -1.29 17.37; H79 5.93 -0.66 18.20; H80 5.50 -2.31 17.76; H81 6.40 -1.25 16.64; C82 2.17 -1.22 17.43; H83 1.37 -1.32 16.69; H84 2.27 -2.17 17.96; H85 1.78 -0.48 18.14"}, "run_times": ["relaxations with the learned potential PET-MAD and D3(BJ) (72 atoms): 32 s on 8 vCPUs (AMD EPYC).", "search for the step's paths with the learned potential PET-MAD and D3(BJ) (85 atoms): 1,361 s on 16 vCPUs (AMD EPYC).", "r²SCAN+rVV10 relaxation in our DFT code, with the learned potential PET-MAD choosing the steps, 7 runs (72 to 85 atoms): 72 to 306 s each on 16 vCPUs (AMD EPYC, Intel Xeon).", "r²SCAN+rVV10 single point in our DFT code, with a search for lower electronic states, 10 runs (72 to 85 atoms): 124 to 474 s each on 16 vCPUs (AMD EPYC, Intel Xeon, Intel Xeon 6975P-C).", "r²SCAN+rVV10 relaxation of a molecule in our DFT code, with the learned potential PET-MAD choosing the steps (13 atoms): 23 s on 8 vCPUs (AMD EPYC).", "r²SCAN+rVV10 single point of a molecule in our DFT code, with a search for lower electronic states (13 atoms): 24 s on 8 vCPUs (AMD EPYC).", "r²SCAN+rVV10 search for saddles and their ends in our DFT code, with the learned potential PET-MAD choosing the steps (85 atoms): 984 s on 16 vCPUs (Intel Xeon).", "search for the lowest product with the learned potential PET-MAD and D3(BJ) (85 atoms): 197 s on 16 vCPUs (Intel Xeon).", "rev-vdW-DF2 single point in our DFT code, with a search for lower electronic states, 2 runs (72 to 85 atoms): 117 to 159 s each on 16 vCPUs (AMD EPYC).", "RPBE single point in our DFT code, with a search for lower electronic states, 2 runs (72 to 85 atoms): 109 to 130 s each on 16 vCPUs (AMD EPYC, Intel Xeon).", "HSE06-D3(BJ) single point in our DFT code, with a search for lower electronic states (85 atoms): 29 s on one H100.", "ωB97M-V single point in our DFT code, with a search for lower electronic states (85 atoms): 75 s on one H100.", "rev-vdW-DF2 single point of a molecule in our DFT code, with a search for lower electronic states (13 atoms): 16 s on 8 vCPUs (AMD EPYC).", "RPBE single point of a molecule in our DFT code, with a search for lower electronic states (13 atoms): 10 s on 8 vCPUs (AMD EPYC).", "HSE06-D3(BJ) single point of a molecule in our DFT code, with a search for lower electronic states (13 atoms): 24 s on 8 vCPUs (AMD EPYC).", "ωB97M-V single point of a molecule in our DFT code, with a search for lower electronic states (13 atoms): 51 s on 8 vCPUs (AMD EPYC).", "HSE06-D3(BJ) single point in our DFT code, with a search for lower electronic states (72 atoms): 21 s on one H200.", "ωB97M-V single point in our DFT code, with a search for lower electronic states (72 atoms): 57 s on one H200.", "rev-vdW-DF2 single points on 3 structures in our DFT code, with a search for lower electronic states (85 atoms): 1,085 s on 16 vCPUs (Intel Xeon).", "RPBE single points on 3 structures in our DFT code, with a search for lower electronic states (85 atoms): 406 s on 16 vCPUs (AMD EPYC).", "HSE06-D3(BJ) single points on 3 structures in our DFT code, with a search for lower electronic states (85 atoms): 71 s on one H100.", "ωB97M-V single points on 3 structures in our DFT code, with a search for lower electronic states (85 atoms): 196 s on one H100.", "r²SCAN+rVV10 force constants by finite differences in our DFT code, 4 runs (72 to 85 atoms): 669 to 4,360 s each on 16 vCPUs (AMD EPYC, Intel Xeon).", "r²SCAN+rVV10 force constants by finite differences in our DFT code (13 atoms): 209 s on 8 vCPUs (AMD EPYC)."]}